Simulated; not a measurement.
{"formula": "NaAg2OsCl8", "space_group": "P2/m", "property": "orbital make-up of the electronic states", "method": {"name": "r²SCAN+rVV10, with Löwdin's projections of the states", "program": "our DFT code", "known_error": "In our tests on 61 crystals, our DFT code and VASP agreed within 0.05 eV on a centre and 1 point on a share nine times in ten, but another choice of orbitals often changes a share by 10 to 60% of itself, and typically moves a centre by 0.1 eV, or by 0.3 for an early metal's d and 0.7 for a metal's p."}, "notes": ["Our DFT code projects the states on free atoms' orbitals, made orthogonal by Löwdin's method, and our own script averages over energy, so counts and shares are approximate.", "A shell's centre is the mean energy of the middle 80% of its filled states, over all its element's atoms, and its marks are the means around their 10% and 90% points. Its count includes its share of the bonds, so a formally empty shell has one too.", "Energies are from the Fermi level, and states are counted down to −12 eV, or −17 for Cl 3p. A shell may have gaps between its marks, so its centre is a mean and needn't be a level. Weight in a distant band can pull a mark far out, and the centre too.", "Densities of states are of both spins, and are converged to about 5%, except beside narrow peaks and in dips. Those at the Fermi level are averaged over about 0.1 eV, so beside a steep edge they take in its tail.", "The rest of the states lies in shells that aren't named, such as most elements' outer s, or in no orbital, as between the atoms. Most metals' empty p shells aren't projected on, so their neighbours' counts and shares take in part of that weight.", "These states are calculated without spin–orbit coupling, which would split Os 5d.", "The remaining notes are on the crystal's structure and ground state.", "Without a U, r²SCAN+rVV10 can turn an insulating oxide or halide with moments into a metal.", "The magnetic orders were compared without spin–orbit coupling, which is strong on Os, and can change which is lowest.", "r²SCAN+rVV10 can give a metal moments that are too large, or that the real one lacks, and can choose the wrong order."], "structure": {"cell": {"a": 5.972, "b": 7.746, "c": 6.654, "beta": 113.02}, "sites": [["Na", "1a", 0, 0, 0], ["Ag", "2k", 0, 0.2315, 0.5], ["Os", "1b", 0, 0.5, 0], ["Cl", "2m", 0.263, 0, 0.7509], ["Cl", "2n", 0.2068, 0.5, 0.7681], ["Cl", "4o", 0.2604, 0.2905, 0.2185]], "relaxed_in": "r²SCAN+rVV10", "starting_structure": "a calculated one from the Alexandria database"}, "values": {"filled_shells": {"Ag 4d": {"electrons_per_atom": 9.8, "centre_eV": -2.54, "lower_mark_eV": -4.0, "upper_mark_eV": -0.9}, "Os 5d": {"electrons_per_atom": 6.0, "centre_eV": -4.0, "lower_mark_eV": -5.9, "upper_mark_eV": -0.9}, "Cl 3p": {"electrons_per_atom": 5.4, "centre_eV": -3.19, "lower_mark_eV": -5.5, "upper_mark_eV": -1.1}}, "states_at_the_fermi_level_per_eV_per_atom": 0.2, "mean_states_per_eV_per_atom_in_ranges_from_the_fermi_level": {"−1.5 to 0 eV": 0.67, "−0.3 to 0 eV": 0.4, "0 to 0.3 eV": 0.34, "0 to 1.5 eV": 0.17}, "shares_at_the_fermi_level_percent": {"Cl 3p": 54, "Ag 4d": 29, "Os 5d": 15, "the rest": 2}, "states_at_the_fermi_level_per_eV_per_atom_of_its_element": {"Ag 4d": 0.35, "Os 5d": 0.36, "Cl 3p": 0.16}}, "ground_state": {"method": "r²SCAN+rVV10", "program": "our DFT code", "energy_above_hull_meV_per_atom": 40, "magnetic_order": "antiferromagnetic"}, "notes_on_the_results": {"notes": ["Within 1.5 eV of the Fermi level the density of states, per eV and atom and averaged over about 0.1 eV, is highest (1.36) at the lower end of that range. Within 1.5 eV of the Fermi level it is lowest (0.000) at +1.45 eV.", "The remaining notes are on the crystal's structure and ground state.", "Spin–orbit coupling takes the ground state's density of states at the Fermi level from 0.20 to 0.24 per eV per atom."]}, "run_times": {"this_property": ["Our DFT code, r²SCAN+rVV10 single point with density of states (24 atoms, 90 k-points, 594-point k-mesh for the density of states, spin-polarised): 82 s on 16 vCPUs (AMD EPYC)."]}}